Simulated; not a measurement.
{"material": "Ir(111) on MgF₂(100) (rutile structure)", "family": "metal films on oxides and halides", "design": {"metal": "Ir(111)", "substrate": "MgF2(100)"}, "interface": "Ir(111) on MgF₂(100) (rutile structure)", "metal_structure": "fcc", "model": "A clean film on a clean face, at 0 K. It is strained to a common cell with at least six of its atoms to a layer, and never to a smaller one or a multiple of that, even where the two lattices match, so it usually meets the face at many different sites. The work of adhesion is the work to part them, or twice the metal's surface energy if that is less. The contact angle follows from it by the Young–Dupré equation.", "method": "r²SCAN+rVV10 with PAW at 450 eV, in the DFT code. The learned potential PET-MAD searched for the face's reconstruction and the film's placing, and DFT relaxed the lowest that it found, with the ceramic's lower half held and the film's outer layers rigid. There is no dipole correction. Each material's crystal and surface energy, and an insulator's band edges, were calculated once beforehand, and aren't among this design's timed runs.", "check_against_measurements": {"summary": "The work of adhesion was compared with published wetting, mostly read at second hand (Harding 1970, Ogino 1973, Li 1992, Gladkikh 2015, and others). Nearly all is of liquid drops, whose works were divided by 0.78, the median ratio of the liquids' measured tensions to the calculated surface energies. On 46 pairs, changes were 0.73 J/m² off, against 0.84 for predicting none, but changes of substrate alone were no better than predicting none, and Fe, Co and Ni on silica came out about 1 J/m² too low. So the least change is supported only for a change of metal. A single contact angle, fitted to all pairs, does better, at 0.60. Pairs that reacted in the laboratory were left out, though some are allowed here, such as Ti on MgO. The angle was not scored, and the height and the barrier are unchecked. Three pairs that were found later, on Y₂O₃ and BaTiO₃, were missed by 0.4 to 0.6 J/m², and leave those figures nearly as they are. Only 16 of the listed crystals were compared, so the rest are unchecked, as are films of Sb, Bi and compounds.", "properties": {"work of adhesion": {"bar": "missed, with an error in a change of 0.73 J/m² where at most 0.45 was allowed, and 73% of signs right where 80% were needed", "least_change_taken_as_resolved": "0.8 J/m²"}}, "failed": {"a work of adhesion's change between two substrates": "an error in a change of 0.68 J/m², against a bar of 0.45 and 0.60 for predicting no change"}}, "known_limit": "The work to part is the strained film's, while the metal's surface energy is the unstrained one. The contact angle, the cap on the work of adhesion and any interface energy therefore mix the two, and may be biased where the strain changes the film's area by over 5%, as it does in this cell. The size of that bias wasn't calculated.", "work_of_adhesion_J_per_m2": 0.35, "work_to_part_J_per_m2": 0.35, "work_to_part_before_sides_relax_J_per_m2": 0.36, "work_to_part_by_PET_MAD_J_per_m2": 0.12, "given_back_as_sides_relax_J_per_m2": {"film": 0.0, "ceramic": 0.01}, "contact_angle_degrees": 152, "metal_surface_energy_J_per_m2": 2.91, "ceramic_surface_energy_mean_of_both_faces_J_per_m2": 1.01, "first_layer_above_highest_ceramic_atom_angstrom": 2.87, "first_layer_to_nearest_ceramic_atom": {"Ir–F": {"least_angstrom": 2.86, "mean_angstrom": 3.39, "film_atoms": 14, "film_atoms_near_the_least": 6, "near_means_within_angstrom": 0.35}, "Ir–Mg": {"least_angstrom": 3.88, "mean_angstrom": 4.11, "film_atoms": 14, "film_atoms_near_the_least": 11, "near_means_within_angstrom": 0.35}}, "in_the_top_angstrom_of_a_cell_of_the_bare_face": "1 F and 1 Mg", "area_angstrom2": 83.9, "film_principal_strains": [-0.0195, -0.0395], "angle_as_laid_between_film_shortest_in_plane_bond_and_face_shortest_repeat_degrees": 0.0, "k_mesh": [6, 2, 1], "electron_barrier_with_HSE06_edges_eV": 3.61, "ceramic_HSE06_gap_on_its_mesh_eV": 9.54, "barrier_range_over_the_middle_atoms_eV": 0.12, "barrier_definition": "The bulk's HSE06 conduction edge, lined up on the electrostatic potential at the slab's middle atoms, less the slab's r²SCAN+rVV10 Fermi level. The range is the span of those atoms' line-ups. That span is between single sites of a thin, relaxed slab, and isn't the mean's error. In 173 test designs the innermost atoms alone moved the mean by at most about 0.25 eV.", "bulk_HSE06_and_r2SCAN_edges_seconds_on_16_CPUs": 7, "structure_relaxed_by_PET_MAD": {"cell_angstrom": [[-4.604, 0.0, 0.0], [0.0, -18.229, 0.0], [0.0, 0.0, 29.434]], "elements": ["F", "F", "F", "F", "F", "F", "Mg", "Mg", "Mg", "Mg", "Mg", "Mg", "F", "F", "F", "F", "F", "F", "F", "F", "F", "F", "F", "F", "Mg", "Mg", "Mg", "Mg", "Mg", "Mg", "F", "F", "F", "F", "F", "F", "F", "F", "F", "F", "F", "F", "Mg", "Mg", "Mg", "Mg", "Mg", "Mg", "F", "F", "F", "F", "F", "F", "F", "F", "F", "F", "F", "F", "Mg", "Mg", "Mg", "Mg", "Mg", "Mg", "F", "F", "F", "F", "F", "F", "Ir", "Ir", "Ir", "Ir", "Ir", "Ir", "Ir", "Ir", "Ir", "Ir", "Ir", "Ir", "Ir", "Ir", "Ir", "Ir", "Ir", "Ir", "Ir", "Ir", "Ir", "Ir", "Ir", "Ir", "Ir", "Ir", "Ir", "Ir", "Ir", "Ir", "Ir", "Ir", "Ir", "Ir", "Ir", "Ir", "Ir", "Ir", "Ir", "Ir", "Ir", "Ir", "Ir", "Ir", "Ir", "Ir", "Ir", "Ir", "Ir", "Ir", "Ir", "Ir", "Ir", "Ir", "Ir", "Ir"], "positions_angstrom": [[-2.977, -15.194, 5.5], [-2.977, -12.156, 5.5], [-2.977, -9.118, 5.5], [-2.977, -6.079, 5.5], [-2.977, -3.041, 5.5], [-2.977, -0.003, 5.5], [-2.367, -13.675, 6.459], [-2.367, -10.637, 6.459], [-2.367, -7.598, 6.459], [-2.367, -4.56, 6.459], [-2.367, -1.522, 6.459], [-2.367, -16.713, 6.459], [-1.298, -15.193, 7.314], [-1.298, -12.155, 7.314], [-1.298, -9.117, 7.314], [-1.298, -6.078, 7.314], [-1.298, -3.04, 7.314], [-1.298, -0.002, 7.314], [-3.661, -13.673, 7.907], [-3.661, -10.635, 7.907], [-3.661, -7.597, 7.907], [-3.661, -4.559, 7.907], [-3.661, -1.52, 7.907], [-3.661, -16.711, 7.907], [-4.603, -15.192, 8.783], [-4.603, -12.154, 8.783], [-4.603, -9.115, 8.783], [-4.603, -6.077, 8.783], [-4.603, -3.039, 8.783], [-4.603, -0.001, 8.783], [-0.908, -13.672, 9.692], [-0.908, -10.634, 9.692], [-0.908, -7.596, 9.692], [-0.908, -4.557, 9.692], [-0.908, -1.519, 9.692], [-0.908, -16.71, 9.692], [-3.227, -15.191, 10.228], [-3.227, -12.154, 10.227], [-3.229, -9.116, 10.229], [-3.232, -6.078, 10.233], [-3.232, -3.038, 10.233], [-3.23, 0.0, 10.231], [-2.291, -13.672, 11.093], [-2.291, -10.635, 11.094], [-2.289, -7.596, 11.098], [-2.289, -4.557, 11.098], [-2.289, -1.518, 11.099], [-2.29, -16.71, 11.096], [-1.348, -15.186, 11.994], [-1.349, -12.157, 11.996], [-1.343, -9.126, 11.986], [-1.336, -6.081, 11.977], [-1.336, -3.036, 11.977], [-1.34, 0.008, 11.986], [-3.586, -13.672, 12.59], [-3.584, -10.64, 12.592], [-3.573, -7.603, 12.603], [-3.57, -4.559, 12.603], [-3.572, -1.514, 12.604], [-3.581, -16.705, 12.596], [-0.034, -15.186, 13.423], [-0.032, -12.157, 13.423], [-0.038, -9.123, 13.422], [-0.041, -6.081, 13.422], [-0.041, -3.035, 13.422], [-0.038, 0.008, 13.426], [-0.645, -13.671, 14.425], [-0.654, -10.651, 14.415], [-0.698, -7.612, 14.374], [-0.698, -4.559, 14.369], [-0.696, -1.508, 14.377], [-0.663, -16.693, 14.408], [-7.566, -4.502, 17.289], [-5.263, -3.202, 17.303], [-7.565, -7.103, 17.29], [-5.263, -5.804, 17.302], [-7.564, -9.707, 17.288], [-5.264, -8.407, 17.287], [-7.564, -12.314, 17.286], [-5.265, -11.012, 17.262], [-7.565, -14.923, 17.286], [-5.266, -13.619, 17.251], [-7.565, -17.528, 17.289], [-5.265, -16.224, 17.266], [-7.566, -20.13, 17.288], [-5.264, -18.829, 17.29], [-4.483, -4.5, 19.514], [-6.788, -3.198, 19.514], [-4.484, -7.103, 19.511], [-6.787, -5.802, 19.514], [-4.486, -9.708, 19.502], [-6.786, -8.407, 19.512], [-4.487, -12.313, 19.493], [-6.785, -11.012, 19.506], [-4.487, -14.917, 19.494], [-6.784, -13.615, 19.504], [-4.485, -17.522, 19.504], [-6.785, -16.218, 19.507], [-4.484, -20.125, 19.512], [-6.787, -18.823, 19.512], [-6.01, -4.5, 21.72], [-3.708, -3.198, 21.72], [-6.01, -7.104, 21.72], [-3.708, -5.802, 21.72], [-6.01, -9.708, 21.72], [-3.708, -8.406, 21.72], [-6.01, -12.312, 21.72], [-3.708, -11.01, 21.72], [-6.01, -14.917, 21.72], [-3.708, -13.615, 21.72], [-6.01, -17.521, 21.72], [-3.708, -16.219, 21.72], [-6.01, -20.125, 21.72], [-3.708, -18.823, 21.72], [-7.545, -4.5, 23.934], [-5.242, -3.198, 23.934], [-7.545, -7.104, 23.934], [-5.242, -5.802, 23.934], [-7.545, -9.708, 23.934], [-5.242, -8.406, 23.934], [-7.545, -12.312, 23.934], [-5.242, -11.01, 23.934], [-7.545, -14.917, 23.934], [-5.242, -13.615, 23.934], [-7.545, -17.521, 23.934], [-5.242, -16.219, 23.934], [-7.545, -20.125, 23.934], [-5.242, -18.823, 23.934]]}, "structure_relaxed_by_DFT": {"cell_angstrom": [[-4.604, 0.0, 0.0], [0.0, -18.229, 0.0], [0.0, 0.0, 29.434]], "elements": ["F", "F", "F", "F", "F", "F", "Mg", "Mg", "Mg", "Mg", "Mg", "Mg", "F", "F", "F", "F", "F", "F", "F", "F", "F", "F", "F", "F", "Mg", "Mg", "Mg", "Mg", "Mg", "Mg", "F", "F", "F", "F", "F", "F", "F", "F", "F", "F", "F", "F", "Mg", "Mg", "Mg", "Mg", "Mg", "Mg", "F", "F", "F", "F", "F", "F", "F", "F", "F", "F", "F", "F", "Mg", "Mg", "Mg", "Mg", "Mg", "Mg", "F", "F", "F", "F", "F", "F", "Ir", "Ir", "Ir", "Ir", "Ir", "Ir", "Ir", "Ir", "Ir", "Ir", "Ir", "Ir", "Ir", "Ir", "Ir", "Ir", "Ir", "Ir", "Ir", "Ir", "Ir", "Ir", "Ir", "Ir", "Ir", "Ir", "Ir", "Ir", "Ir", "Ir", "Ir", "Ir", "Ir", "Ir", "Ir", "Ir", "Ir", "Ir", "Ir", "Ir", "Ir", "Ir", "Ir", "Ir", "Ir", "Ir", "Ir", "Ir", "Ir", "Ir", "Ir", "Ir", "Ir", "Ir", "Ir", "Ir"], "positions_angstrom": [[-2.977, -15.194, 5.5], [-2.977, -12.156, 5.5], [-2.977, -9.118, 5.5], [-2.977, -6.079, 5.5], [-2.977, -3.041, 5.5], [-2.977, -0.003, 5.5], [-2.367, -13.675, 6.459], [-2.367, -10.637, 6.459], [-2.367, -7.598, 6.459], [-2.367, -4.56, 6.459], [-2.367, -1.522, 6.459], [-2.367, -16.713, 6.459], [-1.298, -15.193, 7.314], [-1.298, -12.155, 7.314], [-1.298, -9.117, 7.314], [-1.298, -6.078, 7.314], [-1.298, -3.04, 7.314], [-1.298, -0.002, 7.314], [-3.661, -13.673, 7.907], [-3.661, -10.635, 7.907], [-3.661, -7.597, 7.907], [-3.661, -4.559, 7.907], [-3.661, -1.52, 7.907], [-3.661, -16.711, 7.907], [-4.603, -15.192, 8.783], [-4.603, -12.154, 8.783], [-4.603, -9.115, 8.783], [-4.603, -6.077, 8.783], [-4.603, -3.039, 8.783], [-4.603, -0.001, 8.783], [-0.908, -13.672, 9.692], [-0.908, -10.634, 9.692], [-0.908, -7.596, 9.692], [-0.908, -4.557, 9.692], [-0.908, -1.519, 9.692], [-0.908, -16.71, 9.692], [-3.223, -15.189, 10.227], [-3.223, -12.154, 10.228], [-3.223, -9.118, 10.226], [-3.225, -6.079, 10.225], [-3.225, -3.037, 10.225], [-3.224, 0.003, 10.226], [-2.285, -13.672, 11.121], [-2.285, -10.636, 11.122], [-2.286, -7.598, 11.121], [-2.287, -4.558, 11.119], [-2.287, -1.517, 11.12], [-2.286, -16.708, 11.12], [-1.318, -15.186, 11.973], [-1.318, -12.156, 11.975], [-1.317, -9.122, 11.967], [-1.318, -6.081, 11.956], [-1.317, -3.037, 11.953], [-1.317, 0.007, 11.961], [-3.565, -13.671, 12.626], [-3.563, -10.638, 12.628], [-3.563, -7.601, 12.624], [-3.562, -4.558, 12.623], [-3.562, -1.515, 12.626], [-3.562, -16.705, 12.627], [-0.038, -15.188, 13.451], [-0.037, -12.156, 13.453], [-0.041, -9.121, 13.449], [-0.048, -6.08, 13.438], [-0.052, -3.036, 13.437], [-0.045, 0.006, 13.443], [-0.727, -13.672, 14.385], [-0.739, -10.644, 14.372], [-0.763, -7.605, 14.338], [-0.777, -4.559, 14.32], [-0.781, -1.51, 14.323], [-0.746, -16.701, 14.361], [-7.567, -4.501, 17.254], [-5.268, -3.2, 17.265], [-7.569, -7.102, 17.248], [-5.268, -5.801, 17.265], [-7.569, -9.706, 17.246], [-5.268, -8.403, 17.256], [-7.569, -12.312, 17.244], [-5.268, -11.008, 17.25], [-7.569, -14.92, 17.244], [-5.268, -13.616, 17.246], [-7.568, -17.526, 17.246], [-5.268, -16.224, 17.253], [-7.568, -20.129, 17.25], [-5.268, -18.828, 17.258], [-4.49, -4.502, 19.473], [-6.792, -3.199, 19.467], [-4.49, -7.105, 19.469], [-6.793, -5.804, 19.466], [-4.491, -9.708, 19.462], [-6.793, -8.408, 19.464], [-4.492, -12.314, 19.457], [-6.794, -11.012, 19.462], [-4.492, -14.919, 19.458], [-6.794, -13.616, 19.46], [-4.491, -17.524, 19.464], [-6.794, -16.22, 19.462], [-4.49, -20.128, 19.471], [-6.793, -18.824, 19.464], [-6.012, -4.502, 21.69], [-3.71, -3.199, 21.69], [-6.012, -7.106, 21.69], [-3.71, -5.804, 21.69], [-6.012, -9.71, 21.69], [-3.71, -8.408, 21.69], [-6.012, -12.314, 21.69], [-3.71, -11.012, 21.69], [-6.012, -14.918, 21.69], [-3.71, -13.616, 21.69], [-6.012, -17.522, 21.69], [-3.71, -16.22, 21.69], [-6.012, -20.126, 21.69], [-3.71, -18.824, 21.69], [-7.547, -4.501, 23.903], [-5.245, -3.199, 23.903], [-7.547, -7.106, 23.903], [-5.245, -5.804, 23.903], [-7.547, -9.71, 23.903], [-5.245, -8.408, 23.903], [-7.547, -12.314, 23.903], [-5.245, -11.012, 23.903], [-7.547, -14.918, 23.903], [-5.245, -13.616, 23.903], [-7.547, -17.522, 23.903], [-5.245, -16.22, 23.903], [-7.547, -20.126, 23.903], [-5.245, -18.824, 23.903]]}, "run_times": ["search of a film's placings with PET-MAD (128 atoms): 79 s on 16 vCPUs (AMD EPYC).", "r²SCAN+rVV10 relaxation of a slab, 5 runs (56 to 128 atoms): 42 to 273 s each on 16 vCPUs (AMD EPYC).", "r²SCAN+rVV10 levels of a slab (128 atoms): 102 s on 16 vCPUs (AMD EPYC)."]}